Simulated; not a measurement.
{"formula": "Mn2PdI6", "space_group": "P-31m", "property": "magnetic ground state among collinear orders", "method": {"name": "r²SCAN+U+rVV10 (U = 1.7 eV on Mn)", "program": "dft", "known_error": "On oxides and halides with a U in our tests, it told rightly whether a magnet has a net moment or is an antiferromagnet in 158 of 184, missed measured ordered moments by 0.3 μB on average, and gave an order to 10 of 11 that really have none. Its competing phases and elements may have used any of our builds. Put on one zero, their energies agreed within 0.13 meV per atom in nine of ten, but about one magnetic run in fifty ended in another state."}, "notes": ["The moments are spins alone, and a site's is that within a sphere whose radius is about 0.4 of its atom's shortest bond.", "The values with spin–orbit coupling rest on a further run, with no atom moved and the spins started along c. All the others leave it out."], "caution": "Some of these results are doubtful; see the notes after them.", "structure": {"cell": {"a": 7.118, "c": 6.748}, "sites": [["Mn", "2c", "1/3", "2/3", 0], ["Pd", "1a", 0, 0, 0], ["I", "6k", 0.3271, 0, 0.2428]], "relaxed_in": "r²SCAN+U+rVV10 (U = 1.7 eV on Mn)", "starting_structure": "a calculated one from the Alexandria database"}, "values": {"magnetic_order": "antiferromagnetic", "kind_of_order_is_decided_in_this_method": true, "net_moment_μB_per_formula_unit": 0.0, "site_moments_μB": {"Mn": [4.62, -4.62], "Pd": [0.94, -0.94], "I": [0.07, -0.07]}, "with_spin_orbit": {"sizes_of_spin_moments_μB": {"Mn": 4.62, "Pd": 0.93}}, "without_it_on_the_same_k_points": {"sizes_of_spin_moments_μB": {"Mn": 4.62, "Pd": 0.94}}, "list_of_orders": [{"order": "the ground state's order (spins opposed in none of the Mn–Mn pairs at 4.11 Å, all of the Mn–Pd pairs at 4.11 Å and all of the Mn–Mn pairs at 6.82 Å)", "energy_meV_per_magnetic_atom": -18.1}, {"order": "spins opposed in all of the Mn–Mn pairs at 4.11 Å, half of the Mn–Pd pairs at 4.11 Å and all of the Mn–Mn pairs at 6.82 Å", "energy_meV_per_magnetic_atom": -13.4}, {"order": "spins opposed in 2/3 of the Mn–Mn pairs at 4.11 Å, 1/3 of the Mn–Pd pairs at 4.11 Å and none of the Mn–Mn pairs at 6.82 Å", "energy_meV_per_magnetic_atom": -13.3}, {"order": "Mn opposed to Pd (spins opposed in none of the Mn–Mn pairs at 4.11 Å, all of the Mn–Pd pairs at 4.11 Å and none of the Mn–Mn pairs at 6.82 Å)", "energy_meV_per_magnetic_atom": -11.7}, {"order": "parallel spins", "energy_meV_per_magnetic_atom": 0}]}, "ground_state": {"method": "r²SCAN+U+rVV10", "program": "dft", "energy_above_hull_meV_per_atom": 39}, "notes_on_the_results": {"notes": ["By their coarse meshes of k-points, the list's energies can be several meV off.", "Spins are opposed in all of the Mn–Pd pairs at 4.11 Å.", "This is the lowest state found from 17 collinear starts. The list's distances and energies, per Mn or Pd atom, are from rougher runs with fewer k-points, on the structure relaxed from parallel spins. With the two compared states relaxed and with the full k-points, this state lies 18.9 meV per Mn or Pd atom below parallel spins. The list leaves out further states, from −11.9 up.", "The crystal has moments on Pd, which has no U, and in our tests on such compounds the gap in r²SCAN+U+rVV10 was typically a third of HSE06's."]}}